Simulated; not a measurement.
{"formula": "Cs2TlSbCl6", "space_group": "Fm-3m", "property": "spin–orbit splittings at the band edges", "method": {"name": "r²SCAN with spin–orbit coupling", "program": "dft", "known_error": "In our tests on 11 semiconductors with no atom heavier than tellurium, r²SCAN's split-off energies were typically 5% under the measured ones (in Carrier and Wei, arXiv:cond-mat/0403409), while its gaps are usually too narrow, and its spin splittings have had only one test against measurement (Sakano et al., arXiv:1205.3005)."}, "notes": ["The bands, and so the gap, were made self-consistent with spin–orbit coupling, with no atom moved.", "The crystal has an inversion, which with time reversal keeps every level twofold, so no band's spins are split.", "The remaining notes are on the crystal's structure and ground state.", "Without spin–orbit coupling, the gap in r²SCAN+rVV10 of a halide of Tl or Pb is typically about 10% too narrow.", "With spin–orbit coupling a gap in r²SCAN+rVV10 is usually too narrow, so it needn't be nearer the real one than the gap without."], "values": {"r²SCAN_gap_without_the_coupling_eV": 1.55, "r²SCAN_gap_with_the_coupling_eV": 0.92, "valence_top_at": "Γ", "conduction_bottom_at": "Γ", "valence_spin_splitting_meV": 0, "valence_spin_splitting_coefficient_α_eV_Å": 0, "conduction_split_off_energy_eV": 0.86, "conduction_spin_splitting_meV": 0, "conduction_spin_splitting_coefficient_α_eV_Å": 0}, "structure": {"cell": {"a": 11.193}, "sites": [["Cs", "8c", 0.25, 0.25, 0.25], ["Tl", "4a", 0, 0, 0], ["Sb", "4b", 0.5, 0.5, 0.5], ["Cl", "24e", 0.2647, 0, 0]], "relaxed_in": "r²SCAN+rVV10", "starting_structure": "a calculated one from the Open Quantum Materials Database"}, "ground_state": {"method": "r²SCAN+rVV10", "program": "dft", "energy_above_hull_meV_per_atom": 35, "magnetic_order": "none"}, "notes_on_the_results": {"notes": ["Without the coupling, the conduction edge at Γ is a threefold level. With it, the edge there is twofold, counting spins, and a fourfold level lies 856 meV higher, which is the split-off energy.", "Without the coupling, the valence edge isn't a threefold level that lies clear of the other bands, so it gets no split-off energy.", "The remaining notes are on the crystal's structure and ground state.", "Another structure of this formula, one from Alexandria in space group P2_1/c, lies 13 meV per atom below the crystal."]}, "run_times": {"this_property": ["r²SCAN single point, 2 runs (10 atoms): 7 s (5×5×5 k-mesh) and 9 s (3×3×3 k-mesh) on 4 vCPUs (Intel Xeon).", "r²SCAN single point with band energies, 2 runs (10 atoms, 3×3×3 k-mesh): 5 s (bands at 2 k-points) and 9 s (bands at 20 k-points) on 4 vCPUs (Intel Xeon).", "r²SCAN+SOC single point with band energies (10 atoms, 3×3×3 k-mesh, with a search for the band edges over many further k-points): 6 s on 16 vCPUs (Intel Xeon).", "Together these used 3.6 vCPU-minutes."]}}